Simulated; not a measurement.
{"material": "amorphous Si₇₅Mg₁₉Ca₆ oxide", "family": "silicate glasses and oxynitrides", "design": {"base": "Si", "second": "Mg", "second_percent": 19, "third": "Ca", "third_percent": 6, "fourth": null, "fourth_percent": 0, "nitrogen": 0}, "nominal_atomic_percent": {"Ca": 2.18, "Mg": 6.91, "O": 63.64, "Si": 27.27}, "method": "One cell of this glass, which learned potentials quenched from the melt and DFT then relaxed. One cell's values scatter about the glass's. Springs kept the hot anions from pairing. So fast a quench leaves more disorder than a real glass has, and the composition may really crystallise or unmix. VASP then calculated the cells in r²SCAN+rVV10 at one k-point, without spin. A cell counts as relaxed if no force is over 0.15 eV/Å. A learned potential proposes how the ions follow a strain or a field, and directions in which it slides are pinned. That can leave one cell's modulus a fifth too high. The moduli are Voigt's averages, an upper bound. Neighbours are counted within 1.32 times the cation's usual distance to its three nearest anions, and their means are over the cations. The mean bond length averages each kind of bond's median. The formation energy is from the elements' crystals and molecules, whose runs had their own cutoff and k-meshes, with no correction. The electrons' responses are plain r²SCAN's. The spectrum is of independent electrons on a finer mesh, with the empty bands raised by HSE06's shift. Tauc's line is fitted where α is 30,000 to 200,000 per cm, and no gap is given where it ends well below the cells' lowest transitions. The index is at 633 nm, from ε∞ in a finite field, with that spectrum's dispersion.", "check_against_measurements": {"summary": "Against measurements on dense films and bulk glasses of oxides and oxynitrides, this method's mean error, and its root-mean-square error in a change, were: density 1% low and 5% (45 cases); Young's modulus 18% low and 21% (29 cases); index 1% high and 3% (34 cases); dielectric constant κ 3% low and 37% (76 cases); Tauc gap 13% low and 23% (31 cases, and 1 with no value). Over amorphous materials of all sorts, they were 1% high and 2% for 50 bond lengths, and 1% high and 13% for 53 coordination numbers. No formation energy or thermal conductivity was compared.", "properties": {"density": {"bar": "met", "least_change_taken_as_resolved": "12%"}, "Young's modulus": {"bar": "missed, with an error in a change of 21% (23% among films), against a bar of 11% and 64% for predicting no change", "least_change_taken_as_resolved": "26%"}, "refractive index": {"bar": "missed, with an error in a change of 4.1% among films, against a bar of 3.5% and 19% for predicting no change", "least_change_taken_as_resolved": "7%"}, "dielectric constant κ": {"bar": "missed, with an error in a change of 37% (45% among films), against a bar of 15% and 90% for predicting no change", "least_change_taken_as_resolved": "57%"}, "Tauc gap": {"bar": "missed, with an error in a change of 23%, against a bar of 9% and 39% for predicting no change", "least_change_taken_as_resolved": "26%"}, "mean bond length": {"bar": "missed, with an error in a change of 2.7% among films, against a bar of 2% and 22% for predicting no change", "least_change_taken_as_resolved": "4%"}, "mean coordination number": {"bar": "missed, with an error in a change of 13% (15% among films), against a bar of 10% and 69% for predicting no change", "least_change_taken_as_resolved": "17%"}}}, "atoms_in_the_cell": {"Ca": 2, "Mg": 7, "O": 63, "Si": 27}, "density_g_per_cm3": 2.355, "youngs_modulus_gpa": 65.136, "mean_coordination": 4.139, "mean_bond_length_angstrom": 1.763, "formation_energy_ev_per_atom": -2.967, "bulk_modulus_gpa": 42.731, "shear_modulus_gpa": 26.139, "failures": [], "structure_from_the_learned_potential": {"cubic_cell_side_angstrom": 11.274, "positions_angstrom": {"Ca": [[6.187, 6.195, 4.257], [4.434, 0.133, 6.78]], "Mg": [[11.007, 9.862, 4.372], [8.416, 3.968, 3.515], [10.188, 1.577, 4.83], [2.592, 8.248, 4.241], [5.921, 9.677, 8.466], [9.772, 7.746, 0.063], [7.434, 8.944, 5.6]], "O": [[2.17, 3.679, 10.43], [4.728, 10.381, 3.462], [8.709, 0.331, 1.21], [2.298, 1.106, 10.95], [10.925, 6.94, 4.108], [6.656, 3.735, 4.408], [11.235, 2.162, 10.546], [2.083, 6.527, 3.169], [6.832, 3.925, 9.199], [5.249, 1.725, 3.193], [1.249, 8.932, 5.49], [11.126, 1.09, 8.201], [4.054, 7.501, 5.159], [9.712, 11.259, 10.124], [5.723, 2.206, 10.776], [2.162, 5.034, 7.724], [5.042, 0.204, 8.904], [7.975, 1.893, 3.284], [9.709, 3.492, 4.891], [6.888, 7.003, 0.68], [6.545, 8.429, 3.897], [8.961, 0.85, 6.076], [8.365, 9.191, 0.03], [3.241, 0.904, 4.756], [1.263, 9.385, 2.977], [2.735, 5.418, 0.981], [9.06, 2.438, 9.281], [6.352, 1.191, 5.423], [7.092, 1.695, 7.799], [9.366, 8.685, 5.125], [9.955, 0.095, 3.492], [1.161, 2.684, 1.437], [2.244, 0.63, 7.014], [2.383, 9.931, 0.599], [0.451, 9.882, 7.725], [7.33, 10.728, 3.286], [6.066, 8.675, 10.038], [6.411, 7.507, 6.401], [4.288, 6.624, 7.648], [6.087, 9.361, 1.395], [0.403, 0.479, 5.648], [7.058, 4.345, 0.499], [7.977, 5.56, 2.63], [0.062, 8.59, 0.633], [7.024, 10.446, 6.904], [9.16, 5.91, 5.72], [8.399, 3.926, 7.186], [1.315, 5.364, 5.324], [1.87, 2.931, 6.205], [2.808, 3.957, 3.133], [7.098, 0.024, 10.424], [1.936, 7.729, 7.903], [4.703, 5.876, 2.74], [10.881, 7.445, 6.85], [4.646, 11.267, 0.194], [0.292, 4.525, 3.04], [9.225, 6.007, 0.293], [4.529, 9.239, 7.152], [4.678, 4.571, 10.618], [1.048, 2.106, 4.0], [2.805, 6.231, 9.848], [3.048, 0.669, 2.154], [10.98, 4.283, 7.044]], "Si": [[6.154, 9.635, 2.98], [10.26, 1.411, 9.526], [4.819, 7.755, 6.552], [7.837, 5.711, 1.034], [1.412, 2.454, 11.141], [8.474, 10.848, 11.088], [0.866, 8.473, 6.986], [6.718, 8.501, 0.163], [8.537, 0.386, 2.809], [5.596, 0.661, 10.317], [10.03, 7.263, 5.466], [3.251, 5.436, 2.511], [0.723, 0.122, 7.278], [4.096, 0.614, 3.374], [1.355, 3.271, 2.903], [3.13, 0.122, 0.629], [7.489, 0.69, 6.569], [6.499, 2.192, 4.131], [3.13, 4.96, 10.774], [9.577, 4.391, 6.223], [1.194, 9.267, 1.415], [1.264, 4.373, 6.595], [2.828, 6.421, 8.247], [7.846, 3.004, 8.37], [6.08, 3.781, 10.624], [0.777, 5.819, 3.886], [1.826, 1.492, 5.43]]}}, "structure_relaxed_by_dft": {"cubic_cell_side_angstrom": 11.244, "positions_angstrom": {"Ca": [[6.182, 6.164, 4.26], [4.434, 0.147, 6.759]], "Mg": [[11.004, 9.873, 4.376], [8.399, 3.948, 3.497], [10.177, 1.583, 4.823], [2.603, 8.237, 4.249], [5.9, 9.636, 8.429], [9.715, 7.674, 0.129], [7.427, 8.915, 5.6]], "O": [[2.14, 3.683, 10.403], [4.711, 10.341, 3.446], [8.741, 0.34, 1.176], [2.277, 1.11, 10.897], [10.917, 6.951, 4.087], [6.641, 3.72, 4.388], [11.166, 2.167, 10.535], [2.111, 6.519, 3.183], [6.793, 3.941, 9.183], [5.23, 1.713, 3.147], [1.27, 8.937, 5.497], [11.113, 1.131, 8.169], [4.053, 7.427, 5.15], [9.676, 11.224, 10.041], [5.691, 2.194, 10.738], [2.158, 5.035, 7.721], [5.02, 0.176, 8.88], [7.956, 1.891, 3.239], [9.689, 3.486, 4.873], [6.924, 6.964, 0.649], [6.541, 8.404, 3.9], [8.957, 0.881, 6.089], [8.341, 9.16, 0.03], [3.237, 0.905, 4.739], [1.275, 9.363, 2.979], [2.703, 5.395, 1.006], [9.009, 2.44, 9.227], [6.352, 1.159, 5.367], [7.022, 1.722, 7.748], [9.355, 8.692, 5.114], [9.932, 0.098, 3.494], [1.158, 2.664, 1.442], [2.245, 0.619, 7.001], [2.346, 9.905, 0.574], [0.429, 9.86, 7.739], [7.31, 10.699, 3.211], [6.054, 8.628, 9.989], [6.417, 7.473, 6.404], [4.291, 6.612, 7.662], [6.038, 9.284, 1.384], [0.405, 0.459, 5.634], [7.027, 4.297, 0.531], [7.968, 5.553, 2.637], [0.013, 8.586, 0.659], [7.015, 10.426, 6.893], [9.138, 5.91, 5.681], [8.343, 3.951, 7.15], [1.312, 5.357, 5.32], [1.854, 2.921, 6.211], [2.82, 3.943, 3.148], [7.073, 0.02, 10.409], [1.936, 7.724, 7.908], [4.728, 5.86, 2.71], [10.868, 7.427, 6.824], [4.626, 11.23, 0.205], [0.302, 4.529, 3.023], [9.231, 5.895, 0.286], [4.522, 9.218, 7.095], [4.648, 4.559, 10.618], [1.038, 2.108, 4.004], [2.797, 6.238, 9.854], [3.011, 0.657, 2.144], [10.937, 4.286, 7.04]], "Si": [[6.135, 9.594, 2.962], [10.217, 1.424, 9.482], [4.82, 7.715, 6.54], [7.835, 5.654, 1.035], [1.384, 2.454, 11.11], [8.464, 10.813, 11.036], [0.871, 8.464, 6.985], [6.702, 8.459, 0.147], [8.531, 0.387, 2.772], [5.571, 0.647, 10.292], [10.013, 7.262, 5.44], [3.264, 5.422, 2.52], [0.72, 0.123, 7.273], [4.075, 0.603, 3.35], [1.36, 3.267, 2.901], [3.101, 0.12, 0.611], [7.473, 0.7, 6.546], [6.48, 2.178, 4.088], [3.101, 4.952, 10.767], [9.543, 4.393, 6.2], [1.176, 9.244, 1.417], [1.255, 4.369, 6.596], [2.826, 6.417, 8.254], [7.792, 3.021, 8.33], [6.047, 3.769, 10.609], [0.791, 5.817, 3.877], [1.824, 1.486, 5.425]]}}, "run_times": ["melt and quench on the learned potential PET-MAD-S 1.6 (with VASP's single points, to correct its pressure), 6 runs (99 atoms): 7,748 to 8,248 s each on 4 vCPUs (AMD EPYC).", "r²SCAN+rVV10 relaxation in VASP, 6 runs (99 atoms): 340 to 1,232 s each on 16 vCPUs (AMD EPYC).", "r²SCAN response to a field in VASP, 4 runs (99 atoms): 855 to 1,444 s each on 16 vCPUs (AMD EPYC, Intel Xeon).", "r²SCAN+rVV10 force constants in VASP, 4 runs (99 atoms): 600 to 1,283 s each on 16 vCPUs (AMD EPYC).", "r²SCAN+rVV10 elastic constants in VASP, 6 runs (99 atoms): 874 to 1,359 s each on 16 vCPUs (AMD EPYC).", "HSE06 levels in VASP, 4 runs (99 atoms): 120 to 258 s each on 16 vCPUs (AMD EPYC).", "r²SCAN optical spectrum in VASP, 4 runs (99 atoms): 466 to 784 s each on 16 vCPUs (AMD EPYC).", "r²SCAN response to a field in VASP (again, by damped steps, as the Born charges had missed their sum rule) (99 atoms): 2,422 s on 16 vCPUs (AMD EPYC)."]}